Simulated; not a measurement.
{"formula": "Ni2BeSi2", "space_group": "P-3m1", "property": "orbital make-up of the electronic states", "method": {"name": "r²SCAN, with Löwdin's projections of the states", "program": "our DFT code", "known_error": "In our tests on 61 crystals, our DFT code and VASP agreed within 0.05 eV on a centre and 1 point on a share nine times in ten, but another choice of orbitals often changes a share by 10 to 60% of itself, and typically moves a centre by 0.1 eV, or by 0.3 for an early metal's d and 0.7 for a metal's p."}, "notes": ["Our DFT code projects the states on free atoms' orbitals, made orthogonal by Löwdin's method, and our own script averages over energy, so counts and shares are approximate.", "A shell's centre is the mean energy of the middle 80% of its filled states, over all its element's atoms, and its marks are the means around their 10% and 90% points. Its count includes its share of the bonds, so a formally empty shell has one too.", "Energies are from the Fermi level, and states are counted down to −12 eV, or −17 for Si 3p. A shell may have gaps between its marks, so its centre is a mean and needn't be a level. Weight in a distant band can pull a mark far out, and the centre too.", "Densities of states are of both spins, and are converged to about 5%, except beside narrow peaks and in dips. Those at the Fermi level are averaged over about 0.1 eV, so beside a steep edge they take in its tail.", "The rest of the states lies in shells that aren't named, such as most elements' outer s, or in no orbital, as between the atoms. Most metals' empty p shells aren't projected on, so their neighbours' counts and shares take in part of that weight."], "values": {"filled_shells": {"Ni 3d": {"electrons_per_atom": 8.9, "centre_eV": -3.32, "lower_mark_eV": -5.4, "upper_mark_eV": -1.8}, "Si 3p": {"electrons_per_atom": 2.8, "centre_eV": -5.29, "lower_mark_eV": -9.4, "upper_mark_eV": -1.7}}, "states_at_the_fermi_level_per_eV_per_atom": 0.21, "mean_states_per_eV_per_atom_in_ranges_from_the_fermi_level": {"−1.5 to 0 eV": 0.25, "−0.3 to 0 eV": 0.22, "0 to 0.3 eV": 0.21, "0 to 1.5 eV": 0.23}, "shares_at_the_fermi_level_percent": {"Ni 3d": 46, "Si 3p": 31, "the rest": 22}, "states_at_the_fermi_level_per_eV_per_atom_of_its_element": {"Ni 3d": 0.25, "Si 3p": 0.17}}, "structure": {"cell": {"a": 3.769, "c": 4.555}, "sites": [["Ni", "2d", "1/3", "2/3", 0.1561], ["Be", "1a", 0, 0, 0], ["Si", "2d", "1/3", "2/3", 0.6531]], "relaxed_in": "r²SCAN", "starting_structure": "a calculated one from the Alexandria database"}, "ground_state": {"method": "r²SCAN", "program": "our DFT code", "energy_above_hull_meV_per_atom": 0, "magnetic_order": "none"}, "notes_on_the_results": {"notes": ["Within 1.5 eV of the Fermi level the density of states, per eV and atom and averaged over about 0.1 eV, is highest (0.43) at the lower end of that range. Within 1.5 eV of the Fermi level it is lowest (0.20) at −0.80 eV."]}, "run_times": {"this_property": ["Our DFT code, r²SCAN single point with density of states (5 atoms, 968 k-points, 6,000-point k-mesh for the density of states): 32 s on 4 vCPUs (Intel Xeon)."]}}